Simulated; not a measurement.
{"formula": "Y3Pt8Cu", "space_group": "R3m", "property": "relaxed structure and formation energy", "method": {"name": "r²SCAN", "program": "our DFT code", "known_error": "On alloys and other crystals with few anions or none in our tests, it missed measured formation enthalpies by 0.05 eV per atom and volumes by 1.5% on average. Its competing phases and elements may have used any of our builds. Put on one zero, their energies agreed within 0.13 meV per atom in nine of ten, but about one magnetic run in fifty ended in another state."}, "notes": ["A learned potential took the relaxation's first steps, and DFT finished it. No distortion of lower symmetry was looked for, except any that an order of spins or orbitals brings, so the crystal may be unstable against one.", "The values with spin–orbit coupling rest on a further run, with no atom moved. All the others leave it out. In our tests on six compounds, our DFT code and VASP differed by 0.01 eV per atom on average in the coupling's effect on the formation energy.", "The hull is built from a list of measured and predicted phases of these elements, in the same method. Most of those were relaxed by a learned potential and then loosely by DFT, which in a few left the potential's cell as it was.", "In our tests the cohesive energies of 22 transition metals missed by 0.4 eV per atom on average, and a compound carries its elements' errors in proportion.", "The states at the Fermi level are averaged over about 0.1 eV.", "A label such as Y1 counts that element's sites, in the structure's order.", "The formation energy is relative to hcp Y (ferromagnetic in r²SCAN, unlike the real metal; the moments lower that metal by about 40 meV per Y atom), fcc Pt and fcc Cu.", "Our list of phases has no other structure of this formula, so none was compared."], "values": {"formation_energy_eV_per_atom": -0.962, "energy_above_hull_meV_per_atom": 48, "cohesive_energy_eV_per_atom": 6.1, "band_gap_eV": 0.0, "states_at_fermi_level_per_eV_per_atom": 0.53, "unenhanced_sommerfeld_coefficient_mJ_per_K2_per_mol_of_atoms": 1.24, "density_g_per_cm3": 14.43, "volume_Å3_per_atom": 18.13, "magnetic_order": "none", "formation_energy_with_spin_orbit_eV_per_atom": -0.945, "band_gap_with_spin_orbit_eV": 0.0, "states_at_fermi_level_with_spin_orbit_per_eV_per_atom": 0.58, "dimensions_of_bonding": 3, "is_polar": true, "nearest_neighbours_Å": {"Pt–Pt": 2.65, "Pt–Cu": 2.8, "Y–Pt": 2.96}, "neighbours": {"Y1": "12 Pt (3 at 2.98, 3 at 3.11 and 6 at 3.25 Å), 3 Cu at 3.13 Å and 1 Y at 3.43 Å", "Y2": "12 Pt (6 at 3.11, 3 at 3.15 and 3 at 3.18 Å) and 4 Y (1 at 3.43 and 3 at 3.44 Å)", "Y3": "12 Pt (6 at 2.96, 3 at 3.22 and 3 at 3.47 Å), 1 Cu at 3.32 Å and 3 Y at 3.44 Å", "Pt1": "6 Pt (3 at 2.67 and 3 at 2.69 Å), 3 Cu at 3.09 Å and 3 Y at 3.11 Å [distorted icosahedron]", "Pt2": "6 Pt (3 at 2.68 and 3 at 2.69 Å) and 6 Y (3 at 3.15 and 3 at 3.22 Å) [icosahedron]", "Pt3": "6 Pt (5 at 2.68 and 1 at 2.69 Å), 1 Cu at 2.80 Å and 5 Y (2 at 3.11, 2 at 3.25 and 1 at 3.47 Å) [icosahedron]", "Pt4": "6 Pt at 2.65 to 2.70 Å, 4 Y (2 at 2.96, 1 at 2.98 and 1 at 3.18 Å) and 2 Cu at 3.37 Å [distorted icosahedron]", "Cu": "12 Pt (3 at 2.80, 3 at 3.09 and 6 at 3.37 Å) and 4 Y (3 at 3.13 and 1 at 3.32 Å)"}, "lowest_mixture_of_other_formulas": [{"formula": "YPt3", "space_group": "Pm-3m", "share_of_atoms": 0.619, "formation_energy_eV_per_atom": -1.057, "structure_is_from": "the Materials Project"}, {"formula": "YPt2", "space_group": "Cmcm", "share_of_atoms": 0.286, "formation_energy_eV_per_atom": -1.216, "structure_is_from": "our own calculations"}, {"formula": "PtCu7", "space_group": "Fm-3m", "share_of_atoms": 0.095, "formation_energy_eV_per_atom": -0.088, "structure_is_from": "Alexandria"}], "energy_above_that_mixture_meV_per_atom": 48}, "structure": {"cell": {"a": 5.355, "c": 26.281}, "sites": [["Y", "3a", 0, 0, 0], ["Y", "3a", 0, 0, 0.1305], ["Y", "3a", 0, 0, 0.5216], ["Pt", "3a", 0, 0, 0.3197], ["Pt", "3a", 0, 0, 0.8201], ["Pt", "9b", 0.1668, 0.8332, 0.4036], ["Pt", "9b", 0.1681, 0.8319, 0.9033], ["Cu", "3a", 0, 0, 0.6479]], "relaxed_in": "r²SCAN", "before_relaxation": {"source": "a calculated one from the Alexandria database", "space_group": "R3m", "cell": {"a": 5.408, "c": 26.416}, "sites": [["Y", "3a", 0, 0, 0], ["Y", "3a", 0, 0, 0.1303], ["Y", "3a", 0, 0, 0.5213], ["Pt", "3a", 0, 0, 0.3194], ["Pt", "3a", 0, 0, 0.8198], ["Pt", "9b", 0.1668, 0.8332, 0.4033], ["Pt", "9b", 0.168, 0.832, 0.9029], ["Cu", "3a", 0, 0, 0.6463]]}}, "notes_on_the_results": {"notes": ["The YPt₂ in the mixture lies 45 meV per atom below a measured form, which is in space group Fd-3m (COD 2310882).", "No lower state came from starting with parallel spins."]}, "run_times": {"relaxation_and_ground_state": ["The learned potential PET-MAD, first guess at the structure, which DFT may not use (12 atoms): 10 s on 4 vCPUs (Intel Xeon).", "Our DFT code, r²SCAN single point, 5 runs (12 atoms): from 25 s (49 k-points, spin-polarised) to 64 s (196 k-points, spin-polarised, light settings) on 4 vCPUs (Intel Xeon), summing to 3.7 min.", "Our DFT code, r²SCAN relaxation (12 atoms, 196 k-points, 4 steps): 20 s on 16 vCPUs (Intel Xeon).", "Our DFT code, r²SCAN single point with band energies (12 atoms, 242 k-points, bands at 98 k-points): 8 s on 16 vCPUs (AMD EPYC).", "Our DFT code, r²SCAN single point with density of states (12 atoms, 108 k-points, 864-point k-mesh for the density of states): 28 s on 16 vCPUs (Intel Xeon).", "Our DFT code, r²SCAN+SOC single point with density of states (12 atoms, 108 k-points, 864-point k-mesh for the density of states): 48 s on 16 vCPUs (Intel Xeon).", "Together these used 43 vCPU-minutes."]}}